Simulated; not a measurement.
{"formula": "Nb3Ga", "space_group": "Pm-3n", "property": "optical response and colour of a metal", "method": {"name": "r²SCAN", "program": "dft", "known_error": "In our tests on 21 metals, its reflectance near 633 nm missed the measured one by 4 percentage points in the median, but by 19 to 28 in copper, TiN and AuAl₂, and in an earlier test by 38 in VN."}, "notes": ["The spectrum is that of independent particles, without local fields or spin–orbit coupling. The free electrons' damping isn't calculated, but taken as 0.1 eV. The transitions between bands are smeared by 0.1 eV, and their lifetimes, which would smooth peaks and dips, are left out.", "A reflectance is a flat surface's at normal incidence, and the colour is that of its mirror reflection in daylight. They and ε are means over polarisations. The film is free-standing and has that mean ε, and the sunlight is AM1.5G. The sphere is far smaller than the wavelength, and a value for a range is a mean over photon energy. The dip is the lowest clear local minimum from 390 to 750 nm, and its place is only rough.", "The lowest plasmon is taken as the first energy at which ε₁ rises through zero with an ε₂ under 2, or under 5 if that zero is sharp. The strongest peak of energy loss can lie far higher. Over 8 eV ε₁ often grazes zero, so the plasmon can be many eV wide, and another zero could have counted. Its energy hasn't been tested against measurement."], "structure": {"cell": {"a": 5.164}, "sites": [["Nb", "6c", 0.25, 0, 0.5], ["Ga", "2a", 0, 0, 0]], "relaxed_in": "r²SCAN", "starting_structure": "a measured one from the Crystallography Open Database"}, "values": {"unscreened_plasma_energy_of_free_electrons_eV": 4.57, "lowest_plasmon_eV": 19.78, "interband_onset_eV": null, "reflectance_percent": {"450 nm": 53, "550 nm": 58, "633 nm": 61, "650 nm": 60}, "permittivity_at_633_nm": {"ε1": -0.67, "ε2": 31}, "dip_in_reflectance": {"wavelength_nm": 460, "reflectance_percent": 52}, "interband_ε2": {"0.5 eV": 116, "0.75 eV": 53, "1 eV": 25, "1.25 eV": 29, "1.5 eV": 30, "2 eV": 30, "3 eV": 24, "5 eV": 10}, "plasmonic_quality_−ε1/ε2_at_633_nm": 0.02, "colour_CIELAB": {"L*": 81, "a*": 1, "b*": 5, "C*": 5}, "sunlight_absorbed_by_an_opaque_piece_percent": 37, "daylight_through_a_10_nm_film_percent": 18, "absorption_of_a_small_sphere_in_water_um2_per_um3": {"400 to 700 nm": 11, "700 to 1350 nm": 4.7}, "mean_interband_ε2_from_800_to_2500_nm": 44}, "ground_state": {"method": "r²SCAN", "program": "dft", "energy_above_hull_meV_per_atom": 45, "magnetic_order": "none"}, "notes_on_the_results": {"notes": ["The mean ε₁ first rises through zero at 1.70 eV, but with an ε₂ of 28 that is too damped to count as a plasmon. The lowest zero that is sharp, or has little loss, is the plasmon at 19.78 eV.", "Up to 8 eV, the mean ε₂ of the transitions between bands has local peaks of 25 at 2.9 eV and 10 at 6.2 eV. It is already over 1 at 0.3 eV, the lowest energy that is looked at, so no onset is given. A clear window, in which it stays under 1 just above the plasmon, is looked for only where the plasmon lies under 5 eV.", "The absorption of a small sphere of it in water has no strong, clear peak between 0.5 and 5 eV, but rises to 53 μm² per μm³ by 5 eV. The sphere's plasmon needs ε₁ near −3.5 and a small ε₂."]}, "run_times": {"this_property": ["r²SCAN single point with independent-particle optics (8 atoms, 500 k-points, 72 empty bands): 7.5 min on 4 vCPUs (Intel Xeon)."]}}